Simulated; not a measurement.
{"formula": "LiCl5", "space_group": "Cm", "property": "electric field gradients and quadrupole couplings", "method": {"name": "r²SCAN+rVV10", "program": "dft", "known_error": "In our tests on 74 crystals, 83 quadrupole couplings of various elements lay typically 10% from the measured ones, and within 25% four times in five, though small ones can be far off."}, "notes": ["The gradients are for atoms at rest. Vzz is the tensor's principal value of largest size. A coupling is the size of eQVzz/h, for the isotope's tabulated quadrupole moment Q (Stone, IAEA, INDC(NDS)-0833, 2021). A site's number counts its element's sites in the structure's order.", "The remaining notes are on the crystal's structure and ground state.", "The gap of a halide in r²SCAN+rVV10 is typically 25 to 35% too narrow, by our tests."], "caution": "The crystal's structure or ground state is in some doubt; see the notes after the results.", "structure": {"cell": {"a": 6.715, "b": 3.842, "c": 11.444, "beta": 98.04}, "sites": [["Li", "2a", 0, 0, 0], ["Cl", "2a", 0.2439, 0, 0.55], ["Cl", "2a", 0.4141, 0, 0.709], ["Cl", "2a", 0.44, 0, 0.3407], ["Cl", "2a", 0.5356, 0, 0.1779], ["Cl", "2a", 0.6567, 0, 0.9454]], "relaxed_in": "r²SCAN+rVV10", "starting_structure": "a calculated one from the Alexandria database"}, "values": {"sites": {"Li": {"Vzz_1e21_V_per_m2": 0.133, "asymmetry": 0.13, "isotope": "7Li", "quadrupole_coupling_size_MHz": 0.128, "highest_NQR_line_MHz": 0.064}, "Cl1": {"Vzz_1e21_V_per_m2": 51.0, "asymmetry": 0.14, "Vzz_axis": "towards a neighbouring Cl", "isotope": "35Cl", "quadrupole_coupling_size_MHz": 101, "highest_NQR_line_MHz": 50.6}, "Cl2": {"Vzz_1e21_V_per_m2": 57.0, "asymmetry": 0.02, "Vzz_axis": "towards a neighbouring Cl", "isotope": "35Cl", "quadrupole_coupling_size_MHz": 113, "highest_NQR_line_MHz": 56.3}, "Cl3": {"Vzz_1e21_V_per_m2": 54.5, "asymmetry": 0.01, "Vzz_axis": "towards a neighbouring Cl", "isotope": "35Cl", "quadrupole_coupling_size_MHz": 108, "highest_NQR_line_MHz": 53.8}, "Cl4": {"Vzz_1e21_V_per_m2": 49.2, "asymmetry": 0.06, "Vzz_axis": "towards a neighbouring Cl", "isotope": "35Cl", "quadrupole_coupling_size_MHz": 97.2, "highest_NQR_line_MHz": 48.6}, "Cl5": {"Vzz_1e21_V_per_m2": 2.63, "asymmetry": 0.52, "Vzz_axis": "at 87° to its shortest bond (to Li)", "isotope": "35Cl", "quadrupole_coupling_size_MHz": 5.19, "highest_NQR_line_MHz": 2.71}}}, "ground_state": {"method": "r²SCAN+rVV10", "program": "dft", "energy_above_hull_meV_per_atom": 41, "magnetic_order": "none"}, "notes_on_the_results": {"notes": ["By Löwdin's projections, Cl1's p orbital along the axis of Vzz holds 1.10 electrons, and the two across it 1.95 each on average; Cl2's p orbital along the axis of Vzz holds 1.04 electrons, and the two across it 1.98 each on average; Cl3's p orbital along the axis of Vzz holds 1.08 electrons, and the two across it 1.98 each on average. These counts move charge from anions to cations, so they compare only between sites with like neighbours, and to about 0.03 electron. In our tests such counts followed large changes of a gradient, but not always those of about 10%.", "The remaining notes are on the crystal's structure and ground state.", "The crystal's relaxation moved far from the starting structure."]}, "run_times": {"this_property": ["r²SCAN+rVV10 single point with electric field gradients (6 atoms, 288 k-points): 21 s on 4 vCPUs (Intel Xeon).", "r²SCAN+rVV10 single point (6 atoms, 288 k-points): 26 s on 4 vCPUs (Intel Xeon).", "Together these used 3.1 vCPU-minutes."]}}